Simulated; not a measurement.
{"formula": "Ba2SrBi2", "space_group": "P-3m1", "property": "effective masses", "method": {"name": "r²SCAN+rVV10 without spin–orbit coupling or phonons, as the bare bands' conductivity masses, averaged over each edge's carriers at 300 K", "program": "The DFT code and BoltzTraP2 26.3.1", "known_error": "Without spin–orbit coupling, masses in compounds of Tl, Pb, Bi, Po or At can be far off, and in our tests on two lead chalcogenides were about four times the measured ones or more."}, "notes": ["A carrier's mass is the harmonic mean over directions.", "The distance to the next band is the least at one k-point, among the states within 0.1 eV of the edge.", "Spin–orbit coupling on its heavy atoms can change the masses markedly.", "The remaining notes are on the crystal's structure and ground state.", "The ground state's two gaps alone don't show whether spin–orbit coupling has inverted the bands.", "Without spin–orbit coupling, the gap in r²SCAN+rVV10 of a compound of Pb, Bi or Po can be far wider than the real one, as it is in PbTe and Bi₂Te₃.", "With spin–orbit coupling a gap in r²SCAN+rVV10 is usually too narrow, unless the bands are inverted, so it needn't be nearer the real one than the gap without."], "caution": "Some of these results are doubtful; see the notes after them.", "structure": {"cell": {"a": 5.858, "c": 7.435}, "sites": [["Ba", "2d", "1/3", "2/3", 0.3042], ["Sr", "1a", 0, 0, 0], ["Bi", "2d", "1/3", "2/3", 0.796]], "relaxed_in": "r²SCAN+rVV10", "starting_structure": "a guess, made by putting other elements into another crystal's structure, and relaxing or resizing it with learned potentials"}, "values": {"electron_mass_mₑ": 0.37, "electron_masses_by_direction_mₑ": {"in the ab plane": 0.38, "along c": 0.36}, "electron_density_of_states_mass_mₑ": 0.65, "effective_density_of_conduction_states_at_300_K_per_cm3": 1.3e+19, "conduction_bottom_at": "K", "distance_to_the_next_conduction_band_eV": 0.55, "hole_mass_mₑ": 0.31, "hole_masses_by_direction_mₑ": {"in the ab plane": 1.5, "along c": 0.12}, "hole_density_of_states_mass_mₑ": 0.58, "effective_density_of_valence_states_at_300_K_per_cm3": 1.1e+19, "valence_top_at": "Γ", "distance_to_the_next_valence_band_eV": 1.06}, "ground_state": {"method": "r²SCAN+rVV10", "program": "dft", "energy_above_hull_meV_per_atom": 49, "magnetic_order": "none"}, "notes_on_the_results": {"notes": ["HSE06 puts the conduction bottom at Γ, so the electrons' masses may differ from these.", "Spin–orbit coupling may invert these bands, which would make these masses false.", "The remaining notes are on the crystal's structure and ground state.", "Another structure of this formula, one from Alexandria in space group Cmc2_1, lies 14 meV per atom below the crystal."]}, "run_times": {"this_property": ["r²SCAN+rVV10 single point with band energies (5 atoms, 135 k-points, bands at 38 k-points): 11 s on 4 vCPUs (AMD EPYC).", "r²SCAN+rVV10 single point with band energies, 5 runs (5 atoms, 135 k-points): from 7 s (bands at 128 k-points) to 10 s (bands at 320 k-points) on 16 vCPUs, summing to 42 s.", "BoltzTraP2, band interpolation and Boltzmann transport (5 atoms, 2 bands, 553 irreducible k-points): 14 s on 4 vCPUs (AMD EPYC).", "Together these used 13 vCPU-minutes."]}}